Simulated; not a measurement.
{"formula": "Sn2P2S6", "space_group": "R-3", "property": "relaxed structure and formation energy", "method": {"name": "r²SCAN+rVV10", "program": "dft", "known_error": "On layered crystals in our tests, it missed measured formation enthalpies by 0.08 eV per atom and volumes by 1.9% on average. Its competing phases and elements may have used one too. Put on one zero, their energies agreed within 0.13 meV per atom in nine of ten, but about one magnetic run in fifty ended in another state."}, "notes": ["The values with spin–orbit coupling rest on a further run, with no atom moved. All the others leave it out.", "The hull is built from a list of measured and predicted phases of these elements, in the same method. Most of those were relaxed by a learned potential and then loosely by DFT, which in a few left the potential's cell as it was.", "The gap in r²SCAN+rVV10 is typically 20 to 30% too narrow, by our tests."], "caution": "Some of these results are doubtful; see the notes after them.", "values": {"formation_energy_eV_per_atom": -0.363, "energy_above_hull_meV_per_atom": 65, "cohesive_energy_eV_per_atom": 3.61, "band_gap_eV": 1.66, "gap_is_direct": false, "least_direct_gap_eV": 1.94, "density_g_per_cm3": 3.39, "volume_Å3_per_atom": 24.06, "magnetic_order": "none", "formation_energy_with_spin_orbit_eV_per_atom": -0.358, "band_gap_with_spin_orbit_eV": 1.64, "least_direct_gap_with_spin_orbit_eV": 1.91, "dimensions_of_bonding": 2, "is_polar": false, "nearest_neighbours_Å": {"P–S": 2.03, "Sn–S": 2.9}, "neighbours": {"Sn": "6 S (3 at 2.90 and 3 at 2.98 Å) [SnS₆ octahedron, angles 74 to 104°]", "P": "3 S at 2.03 Å and 1 P at 2.21 Å", "S": "1 P at 2.03 Å and 2 Sn at 2.90 and 2.98 Å"}, "shortest_distances_of_other_pairs_Å": {"Sn–Sn": 3.89}, "lowest_mixture_of_other_formulas": [{"formula": "SnS2", "space_group": "P-3m1", "share_of_atoms": 0.45, "formation_energy_eV_per_atom": -0.521, "structure_is_from": "the Materials Project"}, {"formula": "SnP2S6", "space_group": "R3", "share_of_atoms": 0.45, "formation_energy_eV_per_atom": -0.373, "structure_is_from": "the Materials Project"}, {"formula": "P", "share_of_atoms": 0.1}], "energy_above_that_mixture_meV_per_atom": 39}, "measured": ["Measured on Sn2P2S6 (monoclinic, first modification): density 3.55 g/cm³ (X-ray density).", "Measured on Sn2P2S6 (monoclinic, second modification): density 3.56 g/cm³.", "Measured on SnPS3 (P21/c): volume 22.66 Å³/atom (diffraction)."], "structure": {"cell": {"a": 6.586, "c": 19.21}, "sites": [["Sn", "6c", 0, 0, 0.1885], ["P", "6c", 0, 0, 0.4425], ["S", "18f", 0.0746, 0.3271, 0.5866]], "relaxed_in": "r²SCAN+rVV10", "before_relaxation": {"source": "a calculated one from the Materials Project", "space_group": "R-3", "cell": {"a": 6.749, "c": 20.466}, "sites": [["Sn", "6c", 0, 0, 0.1678], ["P", "6c", 0, 0, 0.4449], ["S", "18f", 0.0095, 0.2943, 0.5847]]}}, "notes_on_the_results": {"notes": ["DFT reaches this structure both by itself and after a learned potential has taken the relaxation's first steps. No distortion of lower symmetry was looked for, except any that an order of spins or orbitals brings, so the crystal may be unstable against one.", "In a separate calculation of its elastic constants at 0 K, a strain lowered the structure's energy, so it came out mechanically unstable. These values are for it undistorted.", "The strongest bonds, judged by their lengths, form layers, and the shortest contact between those is S–S at 3.68 Å.", "The formation energy is relative to grey Sn, black P (measured enthalpies usually start from red P or else from white P, which lies higher) and orthorhombic S₈.", "The crystal lies 65 meV per atom above another structure of this formula, a measured one (COD 7222638) in space group Pc. That structure has a formation energy of −0.429 eV per atom and 23.4 Å³ per atom, and is listed with 20 atoms in its primitive cell. On its own mesh of k-points, that structure's gap is 2.1 eV in r²SCAN+rVV10.", "No moments survive from a start with parallel spins.", "The band gap is indirect, from a point near k = (0.1, 0.19, 1.33) to a point near k = (0.63, −0.3, 0.27). The least direct gap lies at the zone-boundary point k = (0, 0, 1.5). Here k is in the reciprocal axes of the conventional cell."]}, "run_times": {"relaxation_and_ground_state": ["r²SCAN+rVV10 single point, 3 runs (10 atoms): from 4 s (25 k-points) to 7 s (50 k-points, spin-polarised) on 4 vCPUs (Intel Xeon 6975P-C), summing to 17 s.", "r²SCAN+rVV10 relaxation, 3 runs (10 atoms): from 7 s (25 k-points, 5 steps) to 17 s (25 k-points, 6 steps) on 4 vCPUs (Intel Xeon), summing to 36 s.", "r²SCAN+rVV10 relaxation (10 atoms, 196 k-points, 2 steps): 3 s on one H100 GPU.", "r²SCAN+rVV10 single point with band energies, 3 runs (10 atoms, 50 k-points): from 7 s (bands at 30 k-points) to 20 s (bands at 65 k-points) on 4 vCPUs (Intel Xeon), summing to 37 s.", "r²SCAN+rVV10+SOC single point with band energies (10 atoms, 25 k-points, bands at 10 k-points): 10 s on 4 vCPUs (Intel Xeon 6975P-C).", "Together these used 6.7 vCPU-minutes and 3 s of an H100."]}}